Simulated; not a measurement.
{"step": "Al(CH3)3* + WF6* → Al(CH3)3F* + WF5*", "face": "W(110)", "about": "Part of a network of reactions for the thermal atomic layer deposition of W on itself. The slab was cut from the crystal at rev-vdW-DF2's lattice (a = 3.172 Å), and is 6.7 Å thick, with its lowest 50% of atoms held. In rev-vdW-DF2's tests of this slab with Cl, CO and an adatom, a finer k-mesh than the energies' moved an energy of adsorption by up to 0.04 eV (2.1%), a wider cell (where the site was the same) by 0.010 eV (0.5%), and more held layers by 0.02 eV (0.8%), where the percentages are of those energies' mean size.", "method": "Plane-wave PAW DFT in our DFT code. rev-vdW-DF2 made the structures and vibrations, from starts that learned potentials proposed, and r²SCAN+rVV10, optB88-vdW and RPBE are single points on those structures. optB88-vdW is close kin to rev-vdW-DF2, so their agreement shows little, and RPBE has no dispersion, so it binds large fragments too weakly. A star marks what is adsorbed. Each fragment is alone in its cell on a clean face, where a film that grows is crowded and rough. Energies are electronic, with no zero-point energy unless they say so. The slab is W100, with its lowest 50 atoms held, in a cell of 1.78 nm² by 25 Å, with a dipole correction. Its k-mesh is 2×2 shifted for structures and 3×3 shifted for energies, which are extrapolated from a Gaussian smearing of 0.2 eV. Each energy had a search for lower electronic states. rev-vdW-DF2's also tested for a magnet, and the other methods have spin only where it found one. Wavenumbers are with the slab held still, so by the reduced mass the stretch of a bond to one of its atoms is too low, by up to about half where that atom is much the lighter. Reactants and products are each at their lowest found, and apart, from runs that aren't among those timed here. For a metal complex that any cycle doses, a whole silane, H2, O2, O3 and N2O, that is only among the forms in which it lands from the gas. Atoms count as bonded within 1.22 times the sum of their covalent radii plus 0.1 Å, and hollows of different stacking aren't told apart.", "search": "The learned potential PET-MAD began 36 scans and 80 guesses with the bonds half made, and refined the lowest, which it also tried at 24 other places. Another learned potential climbed from 32 copies of the lowest tops. DFT tried 1 of the lowest paths, and a lower one may exist. Moves between sites and conformers are taken to be faster than the step. One calculator jumped between all these structures, which is the likely cause of any warning on its trajectory's energy.", "known_errors": ["Against 15 barriers of small molecules on Ru, Rh, Ir and NiAl, derived from measurements (three are those of functionals that match molecular beams, one of them RPBE), the mean absolute error was 0.41 eV (46% of the mean size) in rev-vdW-DF2, 0.50 (55%) in r²SCAN+rVV10, 0.35 (39%) in optB88-vdW and 0.16 (18%) in RPBE. On average rev-vdW-DF2 put the 7 from the gas 0.56 eV (77%) too low, the 5 splittings on the surface 0.29 eV (31%) too low and the 3 recombinations 0.28 eV (22%) too high. In rev-vdW-DF2, 29 differences between them of over 0.2 eV (0.87 on average) were 58% off, and 86% had the right sign. So rev-vdW-DF2 missed our pass mark (0.2 eV and 25%, with differences under 50% off and 85% right in sign). RPBE met it. Trends between faces are barely tested. No measured case had a halogen, a precursor or a large ligand, or was on Mo or a silicide.", "In all 26 whole reactions that were checked against tabulated enthalpies (of metal halides, carbonyls and RuO₄), all four methods put the way from the gaseous precursor to the film too far uphill, by a mean 1.6 to 1.9 eV a molecule (47% to 57% of the mean size). Their spread doesn't show this error, and how it's shared among the steps is unknown.", "A random 162 steps were searched again on PET-MAD alone, about three times as hard and from another seed. In rev-vdW-DF2 its top was over 0.1 eV lower (about 14% of a typical barrier) in 24, and that much higher in 11. Only 10 of the lower ones were converged saddles that lead to the products, and those were at most 0.5 eV lower.", "As a test of the program alone, VASP made r²SCAN+rVV10 single points on the same structures for 1099 steps of smaller fragments without spin. Its barriers differed from our DFT code's by a mean 0.004 eV (0.6% of their mean size), and by at most 0.03."], "outcome": "On the lowest proposed path DFT found no saddle, and its start relaxed straight to the products. The top is no stationary point: DFT relaxed it with its reacting coordinates held where PET-MAD's path was highest, and with springs on any other bond within the adsorbate that was about to part.", "top_above_the_reactants_eV": {"r²SCAN+rVV10": -0.74, "optB88-vdW": -0.66, "RPBE": 0.05}, "reaction_energy_eV": {"rev-vdW-DF2": -1.82, "r²SCAN+rVV10": -1.88, "optB88-vdW": -1.77, "RPBE": -1.46, "range": "0.42 eV, 24% of their mean size (0.11 eV without RPBE)", "signs": "agree"}, "rates": {"about": "By transition-state theory, at kT/h over the highest in free energy of the top and the two sides, with no tunnelling, diffusion or count of equivalent paths. Where two fragments meet, a constant is per site, and is to be multiplied by both coverages. The adsorbate's atoms vibrate harmonically on a rigid slab, with imaginary modes and those under 50 cm⁻¹ raised to that, which understates the entropy of what is loosely bound.", "°C": [200, 300, 400], "forward": {"rev-vdW-DF2_zero_point_change_to_the_top_eV": 0.0, "rev-vdW-DF2_prefactor_over_the_top_at_300_°C_per_s": "1.4e+13", "log10_rate_constant_per_s": {"rev-vdW-DF2": [13.0, 13.1, 13.1], "r²SCAN+rVV10": [13.0, 13.1, 13.1], "optB88-vdW": [13.0, 13.1, 13.1], "RPBE": [12.6, 12.8, 12.8], "range": [0.4, 0.3, 0.3], "range_without_RPBE": [0.0, 0.0, 0.0]}}, "backward": {"rev-vdW-DF2_zero_point_change_to_the_top_eV": -0.04, "rev-vdW-DF2_prefactor_over_the_top_at_300_°C_per_s": "1.3e+14", "log10_rate_constant_per_s": {"rev-vdW-DF2": [-5.1, -1.7, 0.8], "r²SCAN+rVV10": [-5.8, -2.2, 0.3], "optB88-vdW": [-4.6, -1.2, 1.2], "RPBE": [-1.6, 1.2, 3.2], "range": [4.2, 3.4, 2.9], "range_without_RPBE": [1.2, 1.0, 0.9]}}}, "in_rev-vdW-DF2": {"apart": {"Al(CH3)3*": "Al to 3 W; C to 1 W (×3)", "WF6*": "F to 1 W (×3)", "Al(CH3)3F*": "Al to 3 W; C to 1 W (×2); H to 1 W (×2); F to 1 W", "WF5*": "W to 4 W; F to 1 W (×4)"}, "along_the_path": {"top": {"eV_against_the_top_on_the_structures_mesh": 0.0, "parting_W14–F20_Å": 2.89, "forming_Al1–F20_Å": 2.26, "bonded": "Al to 3 W; C to 1 W; C to 2 W; H to 1 W; W to 4 W; F to 2 W (×2); F to 1 W (×3)"}, "after": {"eV_against_the_top_on_the_structures_mesh": -2.88, "parting_W14–F20_Å": 4.44, "forming_Al1–F20_Å": 1.8, "bonded": "Al to 3 W; C to 1 W; C to 3 W; W to 4 W; F to 1 W (×5)"}}, "at_the_top": {"bonds_to_the_slab_Å": {"Al1–W(s)": [2.7, 2.8, 2.83], "C6–W(s)": [2.42], "C10–W(s)": [2.38, 2.46], "H12–W(s)": [2.14], "W14–W(s)": [2.59, 2.8, 2.87, 3.14], "F16–W(s)": [2.2, 2.3], "F17–W(s)": [2.19], "F18–W(s)": [2.23], "F19–W(s)": [2.24], "F20–W(s)": [2.14, 2.42]}, "own_bonds_Å": {"Al1–C2": 1.96, "Al1–C6": 2.19, "Al1–C10": 2.42, "Al1–H13": 1.97, "W14–F15": 1.91, "W14–F16": 2.42, "W14–F17": 2.06, "W14–F18": 1.97, "W14–F19": 1.99, "Al1–F20": 2.26}, "bader_charge_e": -2.31, "bader_charges_e": {"Al1": 1.79, "C2": -0.71, "C6": -0.64, "C10": -0.52, "W14": 1.82, "F15": -0.62, "F16": -0.7, "F17": -0.69, "F18": -0.66, "F19": -0.67, "F20": -0.76}, "work_function_eV": {"clean": 5.04, "with_it": 4.96}, "d_band_centre_of_the_bonded_atoms_when_clean_eV": 0.01, "largest_move_of_a_slab_atom_Å": 0.14, "wavenumbers_cm-1": "151i 89i 33i 59 60 68 82 94 98 124 127 130 138 156 163 172 192 219 224 230 247 258 260 271 297 302 331 354 364 378 401 425 488 489 502 583 629 638 655 666 698 772 1179 1209 1225 1332 1365 1376 1393 1404 1438 2591 2716 2834 2879 2879 2932 2985 3005 3035", "structure_Å": "Al1 0.00 0.00 2.23; C2 0.62 -0.62 3.98; H3 0.00 -0.24 4.80; H4 0.59 -1.72 4.00; H5 1.65 -0.29 4.15; C6 0.14 2.17 2.46; H7 -0.15 3.22 2.23; H8 -0.61 1.92 3.24; H9 1.11 2.25 2.97; C10 -2.40 0.19 2.05; H11 -3.24 -0.46 2.36; H12 -2.84 1.24 2.11; H13 -1.80 0.18 3.00; W14 -1.27 -4.87 2.11; F15 -0.87 -4.08 3.80; F16 0.83 -3.71 1.83; F17 -3.01 -3.77 2.26; F18 -2.56 -6.35 2.25; F19 0.16 -6.23 2.31; F20 -0.99 -2.00 1.87; W(s) -1.61 -0.95 0.11; W(s) 0.33 1.63 0.11; W(s) 1.25 -0.92 -0.10; W(s) -2.53 1.58 0.02; W(s) -2.53 -6.27 0.03; W(s) -3.36 -3.65 0.11; W(s) 0.23 -6.22 0.07; W(s) -0.58 -3.51 0.02; W(s) 2.14 -3.60 0.06"}}, "notes": ["WF6* is taken as it lands from the gas, with no full bond from its W to the slab. A form with one may be much lower, and may be the one in which it lands on another face.", "Whatever has over nine atoms other than H is in a wider cell than the rest. Each energy is taken against its own cell's clean slab.", "Past the top further bonds part, to give Al(CH3)2F* + WF4* + CH3* + F*, so the path doesn't end at the equation's products, and any backward rate follows only from detailed balance.", "In rev-vdW-DF2, r²SCAN+rVV10, optB88-vdW the top lies below the reactants or the products, so the barrier is only the rise to the higher of those."], "doubts": ["Some of these results are doubtful; see the notes after them."], "notes_on_the_results": {"doubts": ["Al(CH3)3F* has a pose 0.84 eV lower in rev-vdW-DF2 that counts as broken, though its Al–C distance is only 2.71 Å, so its energy depends on where a bond is taken to end."]}, "run_times": ["a search for a fragment's poses with the learned potential PET-MAD (113 atoms): 1,304 s on 16 vCPUs (Intel Xeon).", "a search for a step's saddles with the learned potential PET-MAD (120 atoms): 3,712 s on 16 vCPUs (AMD EPYC).", "rev-vdW-DF2 search for a saddle and its ends in our DFT code, with the learned potential PET-MAD choosing the steps (120 atoms): 3,862 s on 16 vCPUs (AMD EPYC).", "rev-vdW-DF2 relaxation of a slab in our DFT code (100 atoms): 89 s on 16 vCPUs (AMD EPYC).", "rev-vdW-DF2 single point on a slab in our DFT code, with a search for lower electronic states, 3 runs (100 to 120 atoms): 66 to 2,130 s each on 16 vCPUs (AMD EPYC, Intel Xeon).", "r²SCAN+rVV10 single point on a slab in our DFT code, with a search for lower electronic states, 2 runs (100 to 120 atoms): 385 to 1,406 s each on 16 vCPUs (AMD EPYC, Intel Xeon).", "optB88-vdW single point on a slab in our DFT code, with a search for lower electronic states, 2 runs (100 to 120 atoms): 130 to 211 s each on 16 vCPUs (AMD EPYC).", "RPBE single point on a slab in our DFT code, with a search for lower electronic states, 2 runs (100 to 120 atoms): 159 to 238 s each on 16 vCPUs (Intel Xeon).", "searches for saddles and their ends with a learned potential, and not DFT (120 atoms): 45 s on one shared H100.", "rev-vdW-DF2 force constants of an adsorbate by finite differences in our DFT code, 4 runs (120 atoms): 971 to 2,825 s each on 16 vCPUs (AMD EPYC, Intel Xeon)."]}